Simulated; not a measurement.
{"formula": "Pt2Te3", "space_group": "R-3m", "property": "dilute substitutional solute", "of": {"solute": "Al"}, "method": {"name": "r²SCAN+rVV10 supercell, relaxed in a fixed cell and corrected for its strain", "program": "dft", "known_error": "In pure non-magnetic metals, plain r²SCAN missed 22 measured heats of solution by 0.13 eV on average and up to 0.5, 32 changes of volume by 0.6 Å³ and up to 3.8, with transition metals' the worst, and 18 bindings with a vacancy by 0.07 eV and up to 0.2, and all three heats at saturation were 0.3 to 0.7 eV too high; no compound was checked."}, "notes": ["One atom of Al took the place of one of Te or Pt in a supercell of 70 atoms that repeats every 10.6 Å, and the atoms were relaxed in the fixed cell. Each of five unlike sites was calculated.", "An element's sites are numbered in the order in which the structure lists them.", "The values leave out spin–orbit coupling."], "structure": {"cell": {"a": 4.012, "c": 51.653}, "sites": [["Pt", "6c", 0, 0, 0.0514], ["Pt", "6c", 0, 0, 0.1526], ["Te", "6c", 0, 0, 0.2551], ["Te", "6c", 0, 0, 0.3584], ["Te", "6c", 0, 0, 0.4625]], "relaxed_in": "r²SCAN+rVV10", "starting_structure": "a measured one from the Crystallography Open Database"}, "values": {"replaces": "Te", "site": ["Te", "6c", 0, 0, 0.4625], "heat_of_solution_from_its_element_eV": -0.48, "chemical_potential_of_the_replaced_atom_for_that_heat_from_its_element_eV": -0.52, "heat_of_solution_at_saturation_eV": 1.61, "change_of_volume_Å3_per_solute_atom": 0.0}, "ground_state": {"method": "r²SCAN+rVV10", "program": "dft", "energy_above_hull_meV_per_atom": 0, "magnetic_order": "none"}, "notes_on_the_results": {"notes": ["Its heat of solution on Te3 is −0.48 eV, counted from fcc Al (space group Fm-3m), so dissolving it gives off heat. That is for the growth of the host that favours the solute most, with a chemical potential, counted from the element at 0 K, of −0.52 eV for Te, in equilibrium with solid Pt₃Te₄ from the Materials Project. The heat would be −0.31 eV on Te2, −0.21 eV on Te1, −0.09 eV on Pt1 and 0.12 eV on Pt2, in the growth that favours each. So those differences needn't be site preferences. The Al prefers the site of Te3 to that of Pt1 by 0.45 eV where the host is grown poorest in Te, and the site of Te3 to that of Pt1 by 0.35 eV where it is poorest in Pt. At saturation the heat on Te3 is 1.61 eV, with chemical potentials, counted from the elements at 0 K, of −2.05 eV for Al and −0.48 eV for Te, in equilibrium with solid PtTe₂ from the Materials Project and solid Pt₂Al from the Materials Project. The higher the heat at saturation, the less dissolves.", "With the Al on Te3, relaxing moves the nearest atoms: 3 Pt by 0.07 Å outwards. The Al ends 1.02 Å off the site, and as nearest neighbours has 6 Pt at 2.41 to 2.78 Å. By the cell's stress and the host's bulk modulus, each atom of Al would hardly change the crystal's volume, by 0.0 Å³. This state has no moments, and no run started with one on the solute.", "On Te2 the Al would change the volume by −3.2 Å³, and has 3 Pt at 2.49 Å. On Te1 it would change the volume by −2.5 Å³, and has 3 Pt at 2.49 Å. On Pt1 it would change the volume by +1.5 Å³, and has 6 Te at 2.76 Å. On Pt2 it would change the volume by +2.2 Å³, and has 3 Pt at 2.59 Å and 3 Te at 2.79 Å.", "No site between the atoms was calculated. Each cell was relaxed again after the Al had been pushed 0.3 Å off its place, so that no symmetry could hold it. That gained no more than 0.02 eV. A lower form may still have been missed. Zero-point motion and the entropy of vibrations are left out."]}, "run_times": {"this_property": ["Choice of a supercell: 2 s on 16 vCPUs (Intel Xeon).", "r²SCAN+rVV10 single point (10 atoms, 756 k-points): 34 s on 16 vCPUs (AMD EPYC).", "r²SCAN+rVV10 single point, 12 runs: from 35 s (10 atoms, 756 k-points) to 8.2 min (70 atoms, 108 k-points) on 16 vCPUs, summing to 50 min.", "r²SCAN+rVV10 relaxation in a fixed cell, 15 runs (70 atoms, 12 k-points): from 93 s (4 steps) to 3.1 min (10 steps) on 16 vCPUs, summing to 33 min.", "Together these used 22 vCPU-hours.", "Its runs, timed or not, include those on the perfect crystal, but not any shared ones behind its elements' energies and its competing phases."]}}